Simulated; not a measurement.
{"formula": "KLa(CO3)2", "space_group": "C2/c", "property": "band gap", "method": {"name": "HSE06, without phonons or spin–orbit coupling, but for the values that name the coupling", "program": "dft"}, "notes": ["Coordinates of k are in the reciprocal axes of the conventional cell."], "values": {"band_gap_eV": 6.21, "gap_type": "direct", "valence_top_at": "zone-boundary point k = (0, 1, 0)", "conduction_bottom_at": "zone-boundary point k = (0, 1, 0)", "least_direct_gap_eV": 6.21, "band_gap_with_spin_orbit_eV": 6.21}, "structure": {"cell": {"a": 8.75, "b": 9.943, "c": 7.127, "beta": 111.96}, "sites": [["K", "4e", 0, 0.1315, 0.25], ["La", "4e", 0, 0.6058, 0.25], ["C", "8f", 0.2381, 0.3847, 0.2739], ["O", "8f", 0.0963, 0.3862, 0.1226], ["O", "8f", 0.1697, 0.2185, 0.6933], ["O", "8f", 0.2228, 0.0121, 0.6105]], "relaxed_in": "r²SCAN", "starting_structure": "a calculated one from the Alexandria database"}, "ground_state": {"method": "r²SCAN", "program": "dft", "energy_above_hull_meV_per_atom": 0, "band_gap_eV": 4.93, "magnetic_order": "none"}, "notes_on_the_results": {"notes": ["Spin–orbit coupling doesn't change the gap in r²SCAN on this structure, and so is taken not to change HSE06's."], "on_the_method": {"known_error": "In our tests on 19 crystals other than halides to which it gave over 6 eV, HSE06 missed the measured gap, mostly an edge of absorption, by 0.65 eV on average, and was usually too narrow."}}, "run_times": {"this_property": ["HSE06 single point with band energies (20 atoms, 3×3×3 k-mesh, bands at 5 k-points): 14 s on 16 vCPUs (AMD EPYC).", "r²SCAN+SOC single point with band energies (20 atoms, 36 k-points, with a search for the band edges over many further k-points): 13 s on 16 vCPUs (AMD EPYC).", "Together these used 7.2 vCPU-minutes.", "Of these, the runs added for a study of the band edges with spin–orbit coupling (methods run: r²SCAN+SOC) used 3.5 vCPU-minutes.", "A calculation may also rest on runs that weren't added for it."]}}